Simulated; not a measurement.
{"formula": "V4CoAuC2", "space_group": "P-6m2", "property": "orbital make-up of the electronic states", "method": {"name": "r²SCAN, with Löwdin's projections of the states", "program": "our DFT code", "known_error": "In our tests on 61 crystals, our DFT code and VASP agreed within 0.05 eV on a centre and 1 point on a share nine times in ten, but another choice of orbitals often changes a share by 10 to 60% of itself, and typically moves a centre by 0.1 eV, or by 0.3 for an early metal's d and 0.7 for a metal's p."}, "notes": ["Our DFT code projects the states on free atoms' orbitals, made orthogonal by Löwdin's method, and our own script averages over energy, so counts and shares are approximate.", "A shell's centre is the mean energy of the middle 80% of its filled states, over all its element's atoms, and its marks are the means around their 10% and 90% points. Its count includes its share of the bonds, so a formally empty shell has one too.", "Energies are from the Fermi level, and states are counted down to −12 eV, or −17 for V 3d and C 2p. A shell may have gaps between its marks, so its centre is a mean and needn't be a level. Weight in a distant band can pull a mark far out, and the centre too.", "Densities of states are of both spins, and are converged to about 5%, except beside narrow peaks and in dips. Those at the Fermi level are averaged over about 0.1 eV, so beside a steep edge they take in its tail.", "The rest of the states lies in shells that aren't named, such as most elements' outer s, or in no orbital, as between the atoms. Most metals' empty p shells aren't projected on, so their neighbours' counts and shares take in part of that weight.", "These states are calculated without spin–orbit coupling, which would split Au 5d.", "The remaining notes are on the crystal's structure and ground state.", "r²SCAN puts the magnetic metals Cr, Fe and Co too low in energy beside many of their compounds, so one that has been made can seem unstable, most of all where that element is among its competing phases.", "r²SCAN can give a metal moments that are too large, or that the real one lacks, and can choose the wrong order."], "values": {"filled_shells": {"V 3d": {"electrons_per_atom": 3.9, "centre_eV": -2.57, "lower_mark_eV": -6.4, "upper_mark_eV": -0.4}, "Co 3d": {"electrons_per_atom": 7.7, "centre_eV": -2.41, "lower_mark_eV": -3.8, "upper_mark_eV": -0.9}, "Au 5d": {"electrons_per_atom": 9.6, "centre_eV": -5.09, "lower_mark_eV": -6.6, "upper_mark_eV": -3.1}, "C 2p": {"electrons_per_atom": 3.3, "centre_eV": -4.64, "lower_mark_eV": -6.3, "upper_mark_eV": -3.1}}, "states_at_the_fermi_level_per_eV_per_atom": 0.7, "mean_states_per_eV_per_atom_in_ranges_from_the_fermi_level": {"−1.5 to 0 eV": 0.81, "−0.3 to 0 eV": 0.63, "0 to 0.3 eV": 0.65, "0 to 1.5 eV": 0.84}, "shares_at_the_fermi_level_percent": {"V 3d": 78, "Co 3d": 11, "Au 5d": 2, "C 2p": 2, "the rest": 7}, "states_at_the_fermi_level_per_eV_per_atom_of_its_element": {"V 3d": 1.1, "Co 3d": 0.61, "Au 5d": 0.13, "C 2p": 0.052}}, "structure": {"cell": {"a": 2.887, "c": 12.934}, "sites": [["V", "2g", 0, 0, 0.325], ["V", "2h", "1/3", "2/3", 0.1533], ["Co", "1a", 0, 0, 0], ["Au", "1d", "1/3", "2/3", 0.5], ["C", "2i", "2/3", "1/3", 0.2402]], "relaxed_in": "r²SCAN", "starting_structure": "a calculated one from the Open Quantum Materials Database"}, "ground_state": {"method": "r²SCAN", "program": "our DFT code", "energy_above_hull_meV_per_atom": 90, "magnetic_order": "antiferromagnetic"}, "notes_on_the_results": {"notes": ["Within 1.5 eV of the Fermi level the density of states, per eV and atom and averaged over about 0.1 eV, is highest (1.23) at +1.25 eV. Within 1.5 eV of the Fermi level it is lowest (0.55) at +0.30 eV."]}, "run_times": {"this_property": ["Our DFT code, r²SCAN single point with density of states (16 atoms, 252 k-points, 1,495-point k-mesh for the density of states, spin-polarised): 2.7 min on 16 vCPUs (Intel Xeon)."]}}